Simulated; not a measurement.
{"material": "amorphous SiO₂/largely crystalline HfO₂ with an oxide layer of 75% P and 25% Pr", "family": "dipole layers between amorphous silica and largely crystalline hafnia", "design": {"dopant": "P", "codopant": "Pr", "share": 25}, "added_cations_1e14_per_cm2": {"P": 5.44, "Pr": 1.81}, "method": "Learned potentials made this structure. NEP89 quenched the two films, and PET-MAD relaxed them, and then, with every mass set to 25 u, melted the middle of the stack at 5000 K, held it at 3200 K for 4.5 ps, cooled it to 1400 K in 9 ps and then to 100 K, and relaxed it. r²SCAN in our DFT code at 500 eV (PAW, Γ point, dipole correction) then relaxed it for up to 12 steps, towards 0.12 eV/Å. Atoms tagged 0 stayed where the potentials put them, and those tagged 2 moved as one body. The undoped stacks' and crystalline oxides' values were calculated beforehand in our DFT code, with the same PAW files. A threshold shift is the vacuum step of a blank, which is the same stack with a layer of HfO₂, less this stack's. The learned potential is poor for open 4f shells, so it melted La in place of Pr, and only the DFT relaxation tells the two apart. There Pr is trivalent, with its 4f electrons held in the core, so their levels are left out of the gap. In trials with P alone, no chain of bonds joined the silica to the hafnia in 3 of 16 cells. The shift of such a cell is that of two separate faces with the oxide between them, and not of a bonded gate stack.", "check_against_measurements": {"summary": "This method missed its check against measured shifts twice. At first, against the stack with no layer, only three of La, Al, Y, Mg and Sc had the right sign, where four were asked. The blank was brought in after that, and Ti, Ta, Sr and three lanthanides were tried, the last with Y standing in for them in the melt. Differences between layers were then 0.32 V off (root mean square), where 0.25 was allowed and predicting no change gives 0.44. Against the blank, ten of the 11 shifts were too negative, and two of the three measured as positive weren't reproduced. The most negative shift was about twice the largest reported for it, and for the four new elements with negative measured shifts, differences were no better than predicting none. So the check supports a large change's direction, and not its size. Most measured doses are unknown, and two values are inferred from abstracts. The other elements, and the gap, thickness and energy, are unchecked.", "properties": {"threshold shift": {"bar": "missed, with differences between layers 0.32 V off, where 0.25 was allowed and predicting no change gives 0.44, and two of three measured positive shifts not reproduced", "least_change_taken_as_resolved": "0.75 V"}}}, "limits": "There is no silicon channel, gate metal or fixed charge, and the layer was put at the interface by hand. The potentials have no explicit long-range electrostatics. PET-MAD's energies favour large dipoles more than r²SCAN's do, so it probably exaggerates differences between layers. The slab's free faces can set its gap. The melt's height is fixed by an assumed volume for each oxide, which the added thickness mostly repeats.", "caution": "Some of these results are doubtful; see the notes after them.", "zero_of_the_shifts": "The blank only adds HfO₂ to HfO₂, which should shift nothing, yet its vacuum step lies 0.26 ± 0.05 V from that of the stack with no layer, for an unknown cause. So the zero of these shifts is unsure by about that much, and those from the blank were mostly more negative than the measured ones.", "cells": 127, "threshold_shift_V": {"mean": -0.481, "standard_error": 0.098}, "added_thickness_angstrom": {"mean": 3.619, "standard_error": 0.025}, "slab_gap_r2SCAN_plus_HSE06_opening_eV": {"mean": 4.774, "standard_error": 0.076}, "energy_per_cation_from_crystalline_oxide_eV": {"mean": -0.947, "standard_error": 0.035}, "single_cells_shifts_V": [-0.78, 0.94, 0.77, -3.39, 0.18, -0.74, -0.98, -1.98, -0.0, 0.2, 0.4, -0.84, -0.92, -1.43, 0.07, -0.59, -0.14, -1.26, 1.44, 2.79, -1.99, -0.96, 0.77, -2.2, -0.41, -0.37, -1.27, -1.5, 0.43, 0.06, -0.51, -0.6, -1.01, -0.77, 0.76, -0.46, 0.46, 0.57, 0.03, -2.07, 1.06, -0.35, -0.13, 0.23, -1.39, -1.55, -0.34, -0.64, -0.4, 1.22, -1.13, -0.55, 0.37, 0.04, -1.21, -1.86, -1.18, 1.49, 1.22, -0.24, 0.67, -1.12, -1.53, -1.3, 0.35, -0.02, -2.58, -0.99, -0.96, -0.29, -0.21, 0.04, -2.16, -0.11, -1.79, -1.79, -0.21, -1.0, -3.43, -0.18, -0.66, -0.42, -0.57, -1.63, 1.06, -0.41, 0.51, -3.12, -1.28, -0.72, -0.89, -0.55, -0.3, 0.84, 1.92, 3.68, -1.33, -1.26, -0.15, -1.44, -0.56, -0.37, -0.6, 1.37, -0.29, -1.65, 0.38, -1.36, -0.6, -1.05, -0.41, -0.77, 0.61, 0.37, -0.61, -1.14, 0.09, -0.91, -1.11, 0.06, -0.61, 0.57, -2.3, -1.25, -0.19, 0.84, -1.55], "report": "Means over 127 cells, each ± its standard error. Learned potentials melted, quenched and relaxed them, and r²SCAN relaxed their middles further.\nLeft out: 1 because the gap was under 0.2 eV.\nThreshold shift from the blank: −0.48 ± 0.10 V. Single cells scatter by 1.10 V, with quartiles of −1.16, −0.55 and +0.08 V.\nThat is a dipole of −0.18 ± 0.04 D for each added cation, counted positive where the hafnia's side is positive.\nFrom the stack with no layer, the shift would be −0.21 ± 0.10 V. The check against measurements didn't settle which zero is better.\nFormal ionic charges on the same atoms, with no electronic screening, would give −0.64 ± 0.31 V from the blank.\nIn 4 of the cells, HSE06 at fixed atoms moves the shift by −0.00 ± 0.05 V. That isn't included.\nNo measured shift was compared for P.\nNo measured shift was compared for Pr.\nP: effective coordination number 3.9, with P–O bonds of 1.54 Å. Of its oxygens, 15% also bind Si and 55% Hf. Its depths have a standard deviation of 1.8 Å.\nPr: effective coordination number 5.1, with Pr–O bonds of 2.39 Å. Of its oxygens, 21% also bind Si and 37% Hf. Its depths have a standard deviation of 1.4 Å.\nAgainst the stack with no layer, Si–O–Si bridges change by +1.2 ± 0.2 a cell, and oxygens on just one Si by −2.3 ± 0.3. Against the blank, whose HfO₂ itself opens about two bridges, they change by +3.2 ± 0.1 and −6.4 ± 0.3.\nThickness added to the stack with no layer: +3.62 ± 0.03 Å. The melt was held 3.56 Å taller, by an assumed 49.1 Å³ for each added cation with its oxygen, so this thickness mostly repeats an input.\nGap of the whole slab: 4.77 ± 0.08 eV, against 5.09 in the blank. It is r²SCAN's mean of 3.78 eV, plus the 0.99 eV that HSE06 adds in 4 of the cells.\nIn r²SCAN the highest filled state lies 95% on O, with 26% in the two unmelted outer layers. In r²SCAN the lowest empty state lies 47% on Hf, 45% on O, 6% on Si, with 64% in the two unmelted outer layers. A state's shares are as our DFT code divides it among the atoms, and another division would give other shares.\nEnergy to take in a cation from P₂O₅ (space group 62, relaxed in r²SCAN in VASP) and Pr₂O₃ (space group 206, relaxed in r²SCAN in VASP): −0.95 ± 0.04 eV. It includes what the fast quench leaves in the glass.\nThe learned potential is poor for open 4f shells, so it melted La in place of Pr, and only the DFT relaxation tells the two apart. There Pr is trivalent, with its 4f electrons held in the core, so their levels are left out of the gap.\nIn trials with P alone, no chain of bonds joined the silica to the hafnia in 3 of 16 cells. The shift of such a cell is that of two separate faces with the oxide between them, and not of a bonded gate stack.\nr²SCAN's root mean square force on the melted atoms was 0.25 eV/Å before it relaxed them. The largest force left in a cell has a median of 0.10 eV/Å, and is at most 1.65.", "notes_on_the_results": {"known_limit": "Where our DFT code holds a lanthanide's 4f shell in the core, it uses pslibrary's PAW files with an added f projector. That projector was set by agreement with VASP, so a repeat in VASP isn't wholly independent. "}, "run_times": ["melt and quench of 2 cells with the learned potential PET-MAD, 64 runs (170 atoms): 2,153 to 7,219 s each on 4 vCPUs (AMD EPYC, Intel Xeon).", "r²SCAN relaxation in our DFT code, 128 runs (170 atoms): 154 to 1,458 s each on 16 vCPUs (AMD EPYC, Intel Xeon).", "HSE06 single point in our DFT code, 4 runs (170 atoms): 589 to 889 s each on 16 vCPUs (AMD EPYC, Intel Xeon)."]}